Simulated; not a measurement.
{"formula": "In2BiAs", "space_group": "I-42d", "property": "surface energy and work function", "of": {"face": "(0 0 1)", "termination": "half a plane of In, with BiAs at 1.59 Å beneath it as cut"}, "method": {"name": "r²SCAN+rVV10 on a slab", "program": "dft", "known_error": "In our r²SCAN tests, work functions were 0.2 eV too low on average and up to 0.7 (37 faces of 16 crystals), and five elements' mean surface energies within 21% of measurement; compounds' are untested."}, "notes": ["The surface stress is rough: in our test on one face of a metal, it went from 0.8 to 1.9 N/m with the mesh and the thickness.", "The cut leaves half of one plane on each side, and a face that ends in a whole plane can have very different values.", "The cut breaks 4.9 In–As (2.65 Å) and 4.9 In–Bi (2.89 Å) bonds per nm², for the two new faces together.", "The slab is bare and stoichiometric. A learned potential (PET-OMat) chose its cut and starting positions, from which r²SCAN+rVV10 relaxed it. A reconstruction may have been missed, and no other thickness was tried.", "The values leave out spin–orbit coupling."], "caution": "Some of these results are doubtful; see the notes after them.", "structure": {"cell": {"a": 6.406, "c": 12.705}, "sites": [["In", "8d", 0.2818, 0.25, 0.125], ["Bi", "4a", 0, 0, 0], ["As", "4b", 0, 0, 0.5]], "relaxed_in": "r²SCAN+rVV10", "starting_structure": "a calculated one from the Alexandria database", "slab": {"atoms": 16, "thickness_A": 12.7, "surface_cell": {"a": 6.41, "b": 6.41, "gamma": 90.0}}}, "values": {"surface_energy_J_per_m2": 0.63, "work_function_eV": null, "tensile_surface_stress_averaged_over_directions_N_per_m": 0.6, "outer_atoms_move_out_from_slab_middle_A": {"In": -1.34}}, "ground_state": {"method": "r²SCAN+rVV10", "program": "dft", "energy_above_hull_meV_per_atom": 20, "magnetic_order": "none"}, "notes_on_the_results": {"notes": ["The crystal has next to no gap, but the slab has one of 0.72 eV, and its Fermi level is taken at the middle of that. So its levels are unreliable, and aren't given as values.", "Relaxing moves In atoms by up to 1.3 Å, so the values are of a face that has rearranged, and may no longer end as it was cut.", "The remaining notes are on the crystal's structure and ground state.", "The ground state's bands, in r²SCAN+rVV10, touch or overlap only slightly, and that functional can close a real gap."]}, "run_times": {"this_property": ["The learned potential PET-OMat, first guess at the structure, which DFT may not use (8 atoms): 14 s on 4 vCPUs (AMD EPYC).", "The learned potential PET-OMat, screening and relaxations of candidate slabs, 3 runs (at most 128 atoms): from 59 s (1 face) to 6.4 min (13 faces) on 16 vCPUs, summing to 8.5 min.", "r²SCAN+rVV10 relaxation in a fixed cell, 4 runs (cell with vacuum): from 43 s (16 atoms, 36 k-points, 5 steps) to 10 min (48 atoms, 18 k-points, 12 steps) on 16 vCPUs (Intel Xeon), summing to 14 min.", "r²SCAN+rVV10 single point, 7 runs: from 30 s (16 atoms, 81 k-points, cell with vacuum) to 5.0 min (48 atoms, 36 k-points, cell with vacuum) on 16 vCPUs, summing to 11 min.", "r²SCAN+rVV10 single point (8 atoms, 735 k-points): 60 s on 4 vCPUs (Intel Xeon 6975P-C).", "r²SCAN+rVV10 single point with band energies, 3 runs (cell with vacuum): from 73 s (16 atoms, 81 k-points, bands at 16 k-points) to 7.9 min (48 atoms, 36 k-points, bands at 17 k-points) on 16 vCPUs, summing to 11 min.", "Together these used 12 vCPU-hours.", "These runs were for 4 cuts of its faces together."]}}